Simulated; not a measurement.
{"formula": "SrScAsO", "space_group": "Pmc2_1", "property": "phonon spectrum", "method": {"name": "harmonic phonons by finite displacements in r²SCAN", "program": "Our DFT code for the forces and phonopy 4.13 for the interpolation, with our own scripts for the force constants and sums", "known_error": "In our tests of r²SCAN, 11 of 136 crystals with a measured structure had an imaginary mode, and in 7 crystals whose lowest mode was at 20i to 73i cm⁻¹, VASP's lay within 9 cm⁻¹ of it."}, "notes": ["The force constants are from frozen waves at 10 distinct wavevectors, on a superlattice that is at least 13 Å across.", "The LO–TO splitting is from Born charges and ε∞ found by perturbation theory in our DFT code with r²SCAN.", "The optical frequencies at Γ are without the shift of the longitudinal modes.", "The zone's boundary is listed only where a wave doubles the cell.", "The dispersion's lines are in the reciprocal axes of the conventional cell, and run from Γ up to the wave that doubles the primitive cell. A point with * is interpolated, which is least sure for the lowest branches, and can make a real mode imaginary. At ζ = 0 the longitudinal modes have their shift for that direction.", "A negative frequency is an imaginary one.", "Wavevectors q are in the reciprocal axes of the conventional cell.", "The remaining notes are on the crystal's structure and ground state.", "The gap in r²SCAN is typically 20 to 30% too narrow, by our tests."], "caution": "Some of these results are doubtful; see the notes after them.", "structure": {"cell": {"a": 4.547, "b": 6.989, "c": 6.239}, "sites": [["Sr", "2a", 0, 0.2118, 0], ["Sc", "2b", 0.5, 0.3942, 0.3922], ["As", "2a", 0, 0.238, 0.5073], ["O", "2b", 0.5, 0.3673, 0.0684]], "relaxed_in": "r²SCAN", "starting_structure": "a calculated one from the Open Quantum Materials Database"}, "values": {"has_imaginary_modes": true, "most_imaginary_frequency_cm-1": -16, "most_imaginary_at": "q = (1/2, 1/2, 0)", "highest_frequency_cm-1": 611, "optical_frequencies_at_gamma_cm-1": [54, 82, 85, 100, 129, 131, 132, 164, 167, 178, 203, 234, 261, 277, 279, 299, 310, 414, 467, 468, 585], "highest_longitudinal_frequency_at_gamma_cm-1": 610, "frequencies_at_zone_boundary_cm-1": {"q = (1/2, 1/2, 0)": [-16, 50, 75, 79, 93, 105, 134, 140, 148, 150, 162, 166, 194, 223, 258, 263, 267, 284, 326, 367, 399, 453, 468, 554], "q = (0, 1/2, 0)": [-15, 51, 60, 79, 88, 98, 104, 110, 114, 125, 163, 172, 185, 208, 242, 262, 279, 289, 299, 309, 420, 465, 468, 611], "q = (1/2, 1/2, 1/2)": [48, 48, 99, 99, 118, 118, 125, 125, 136, 136, 161, 161, 205, 205, 250, 250, 275, 275, 341, 341, 435, 435, 522, 522], "q = (0, 0, 1/2)": [53, 53, 56, 56, 119, 119, 123, 123, 132, 132, 141, 141, 208, 208, 232, 232, 268, 268, 308, 308, 452, 452, 565, 565], "q = (0, 1/2, 1/2)": [59, 59, 85, 85, 101, 101, 118, 118, 126, 126, 156, 156, 205, 205, 236, 236, 268, 268, 307, 307, 452, 452, 567, 567], "q = (1/2, 0, 0)": [72, 76, 87, 91, 99, 108, 119, 124, 131, 140, 162, 165, 198, 222, 256, 264, 267, 277, 329, 400, 400, 451, 468, 555], "q = (1/2, 0, 1/2)": [96, 96, 105, 105, 107, 107, 123, 123, 127, 127, 156, 156, 204, 204, 250, 250, 269, 269, 350, 350, 434, 434, 522, 522]}, "dispersion_cm-1": {"(ζ, 0, 0)": {"ζ = 0": [0, 0, 0, 54, 82, 85, 100, 131, 132, 138, 164, 167, 178, 203, 234, 267, 277, 279, 299, 399, 414, 467, 468, 585], "ζ = 1/8*": [13, 23, 35, 60, 77, 98, 106, 131, 131, 141, 163, 166, 181, 204, 235, 269, 274, 282, 303, 398, 412, 465, 466, 579], "ζ = 1/4*": [37, 45, 58, 80, 83, 107, 119, 129, 131, 140, 163, 165, 189, 209, 240, 270, 271, 284, 313, 396, 408, 459, 465, 567], "ζ = 3/8*": [62, 65, 77, 85, 103, 106, 124, 125, 133, 137, 163, 164, 196, 217, 250, 266, 270, 280, 324, 397, 403, 454, 466, 558], "ζ = 1/2": [72, 76, 87, 91, 99, 108, 119, 124, 131, 140, 162, 165, 198, 222, 256, 264, 267, 277, 329, 400, 400, 451, 468, 555]}, "(0, ζ, 0)": {"ζ = 0": [0, 0, 0, 54, 83, 85, 100, 129, 132, 164, 166, 167, 178, 203, 234, 261, 279, 290, 299, 310, 414, 467, 471, 610], "ζ = 1/8*": [-6, 15, 24, 59, 82, 86, 100, 128, 129, 159, 163, 169, 180, 204, 236, 261, 279, 290, 299, 310, 415, 467, 470, 610], "ζ = 1/4*": [-11, 29, 46, 71, 79, 86, 102, 120, 127, 146, 163, 171, 183, 205, 238, 261, 279, 290, 299, 310, 417, 467, 468, 611], "ζ = 3/8*": [-14, 42, 64, 70, 87, 91, 103, 109, 126, 130, 163, 172, 185, 207, 241, 262, 279, 289, 299, 309, 419, 466, 467, 611], "ζ = 1/2": [-15, 51, 60, 79, 88, 98, 104, 110, 114, 125, 163, 172, 185, 208, 242, 262, 279, 289, 299, 309, 420, 465, 468, 611]}, "(0, 0, ζ)": {"ζ = 0": [0, 0, 0, 56, 82, 85, 100, 129, 131, 132, 164, 174, 189, 203, 238, 261, 277, 279, 299, 310, 421, 468, 544, 585], "ζ = 1/8*": [12, 14, 39, 58, 82, 86, 104, 128, 131, 131, 164, 168, 194, 203, 238, 261, 272, 278, 302, 310, 424, 468, 546, 583], "ζ = 1/4*": [27, 29, 58, 75, 79, 97, 110, 126, 129, 130, 158, 163, 200, 204, 235, 258, 262, 275, 306, 308, 431, 466, 551, 578], "ζ = 3/8*": [42, 42, 58, 67, 112, 112, 115, 123, 128, 128, 145, 156, 206, 206, 232, 242, 264, 271, 307, 308, 441, 461, 557, 571], "ζ = 1/2": [53, 53, 56, 56, 119, 119, 123, 123, 132, 132, 141, 141, 208, 208, 232, 232, 268, 268, 308, 308, 452, 452, 565, 565]}}, "density_of_states": {"bin_width_cm-1": 40, "percent_of_modes": [2, 10, 16, 17, 8, 8, 11, 5, 4, 1, 4, 6, 2, 3, 2, 0], "percent_imaginary": 0.1}, "mean_frequency_cm-1": null, "zero_point_energy_meV_per_atom": null, "vibrational_entropy_J_per_K_mol_atoms": null, "isochoric_heat_capacity_J_per_K_mol_atoms": null}, "ground_state": {"method": "r²SCAN", "program": "our DFT code", "energy_above_hull_meV_per_atom": 126, "magnetic_order": "none"}, "notes_on_the_results": {"notes": ["There are imaginary modes at 2 of the 10 wavevectors that were calculated. The lowest calculated mode is 16i cm⁻¹ at q = (1/2, 1/2, 0). It has 51% of its kinetic energy on Sr and 39% on As, and moves the atoms mostly along b. So the crystal would probably distort at 0 K, unless zero-point motion prevents it. Heat can make such a structure stable, which harmonic phonons can't show.", "The sums over the modes don't count as values, since they need every mode to be real. With every imaginary mode taken as a real one of the same size, the sums over the zone give a mean frequency of 223 cm⁻¹, a zero-point energy of 41.5 meV per atom, and at 298 K an entropy of 30.3 and a heat capacity of 22.1 J/(K·mol of atoms). The lowest gap in the spectrum runs from 223 to 231 cm⁻¹."]}, "run_times": {"this_property": ["Our DFT code, r²SCAN single point, 17 runs (8 atoms, 128 k-points): 34 to 77 s each on 4 vCPUs (Intel Xeon), summing to 17 min.", "Our DFT code, r²SCAN single point, 72 runs: from 9 s (16 atoms, 64 k-points) to 2.0 min (32 atoms, 32 k-points) on 16 vCPUs, summing to 49 min.", "Our DFT code, r²SCAN DFPT permittivity and Born charges with their ground state (8 atoms, 72 k-points, further k-points of its own for the field's response): 27 s on 16 vCPUs (Intel Xeon).", "phonopy, phonon spectrum and thermal properties from given force constants (8 atoms): 2 s on 4 vCPUs (AMD EPYC).", "phonopy, phonon density of states from given force constants (8 atoms): 2 s on 4 vCPUs (AMD EPYC).", "phonopy, phonon dispersion from given force constants (8 atoms): 2 s on 4 vCPUs (AMD EPYC).", "Together these used 14 vCPU-hours."]}}